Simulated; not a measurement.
{"formula": "BaSe3", "space_group": "P2_12_12", "property": "electric field gradients and quadrupole couplings", "method": {"name": "r²SCAN+rVV10", "program": "dft", "known_error": "In our tests on 74 crystals, 83 quadrupole couplings of various elements lay typically 10% from the measured ones, and within 25% four times in five, though small ones can be far off."}, "notes": ["The gradients are for atoms at rest. Vzz is the tensor's principal value of largest size. A coupling is the size of eQVzz/h, for the isotope's tabulated quadrupole moment Q (Stone, IAEA, INDC(NDS)-0833, 2021). A site's number counts its element's sites in the structure's order."], "caution": "The crystal's structure or ground state is in some doubt; see the notes after the results.", "structure": {"cell": {"a": 8.625, "b": 10.476, "c": 5.327}, "sites": [["Ba", "2a", 0, 0, -0.0057], ["Ba", "2b", 0, 0.5, 0.0068], ["Se", "4c", 0.1711, 0.7814, 0.4207], ["Se", "4c", 0.2479, 0.7496, 0.9941], ["Se", "4c", 0.2421, 0.0021, 0.4829]], "relaxed_in": "r²SCAN+rVV10", "starting_structure": "a guess, made by putting other elements into another crystal's structure, and relaxing or resizing it with learned potentials"}, "values": {"sites": {"Ba1": {"Vzz_1e21_V_per_m2": 1.44, "asymmetry": 0.53, "Vzz_axis": "towards a neighbouring Se", "isotope": "137Ba", "quadrupole_coupling_size_MHz": 8.23, "highest_NQR_line_MHz": 4.3}, "Ba2": {"Vzz_1e21_V_per_m2": -3.16, "asymmetry": 0.7, "Vzz_axis": "at 38° to its shortest bond (to Se)", "isotope": "137Ba", "quadrupole_coupling_size_MHz": 18.1, "highest_NQR_line_MHz": 9.74}, "Se1": {"Vzz_1e21_V_per_m2": -54.8, "asymmetry": 0.33}, "Se2": {"Vzz_1e21_V_per_m2": 55.7, "asymmetry": 0.04}, "Se3": {"Vzz_1e21_V_per_m2": 61.1, "asymmetry": 0.07}}}, "ground_state": {"method": "r²SCAN+rVV10", "program": "dft", "energy_above_hull_meV_per_atom": 53, "magnetic_order": "none"}, "notes_on_the_results": {"notes": ["The remaining notes are on the crystal's structure and ground state.", "The crystal lies 53 meV per atom above another structure of this formula, a measured one (COD 7221478) in space group P-42_1m.", "At its size, the gap in r²SCAN+rVV10 is typically 20 to 40% too narrow, by our tests, and can be under half the real one."]}, "run_times": {"this_property": ["r²SCAN+rVV10 single point with electric field gradients (16 atoms, 90 k-points): 19 s on 16 vCPUs (AMD EPYC)."]}}